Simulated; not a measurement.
{"formula": "NbB2", "space_group": "I4_1/amd", "property": "relaxed structure and formation energy", "method": {"name": "r²SCAN", "program": "dft", "known_error": "On alloys and other crystals with few anions or none in our tests, it missed measured formation enthalpies by 0.05 eV per atom and volumes by 1.5% on average. Its competing phases and elements may have used one too. Put on one zero, their energies agreed within 0.13 meV per atom in nine of ten, but about one magnetic run in fifty ended in another state."}, "notes": ["A learned potential took the relaxation's first steps, and DFT finished it. No distortion of lower symmetry was looked for, except any that an order of spins or orbitals brings, so the crystal may be unstable against one.", "The hull is built from a list of measured and predicted phases of these elements, in the same method. Most of those were relaxed by a learned potential and then loosely by DFT, which in a few left the potential's cell as it was.", "In our tests the cohesive energies of 22 transition metals missed by 0.4 eV per atom on average, and a compound carries its elements' errors in proportion.", "The states at the Fermi level are averaged over about 0.1 eV.", "The formation energy is relative to bcc Nb and α-rhombohedral B."], "structure": {"origin_choice": 2, "cell": {"a": 3.201, "c": 10.79}, "sites": [["Nb", "4a", 0, 0.75, 0.125], ["B", "8e", 0, 0.25, 0.2918]], "relaxed_in": "r²SCAN", "before_relaxation": {"source": "a calculated one from the Alexandria database", "space_group": "I4_1/amd", "origin_choice": 2, "cell": {"a": 3.22, "c": 10.83}, "sites": [["Nb", "4a", 0, 0.75, 0.125], ["B", "8e", 0, 0.25, 0.2918]]}}, "values": {"formation_energy_eV_per_atom": -0.736, "energy_above_hull_meV_per_atom": 19, "cohesive_energy_eV_per_atom": 7.01, "band_gap_eV": 0.0, "states_at_fermi_level_per_eV_per_atom": 0.33, "unenhanced_sommerfeld_coefficient_mJ_per_K2_per_mol_of_atoms": 0.79, "density_g_per_cm3": 6.88, "volume_Å3_per_atom": 9.21, "magnetic_order": "none", "dimensions_of_bonding": 3, "is_polar": false, "nearest_neighbours_Å": {"B–B": 1.8, "Nb–B": 2.41}, "neighbours": {"Nb": "12 B (4 at 2.41 and 8 at 2.43 Å) and 8 Nb (4 at 3.14 and 4 at 3.20 Å)", "B": "3 B (1 at 1.80 and 2 at 1.84 Å) and 6 Nb (2 at 2.41 and 4 at 2.43 Å)"}, "lowest_mixture_of_other_formulas": [{"formula": "Nb5B12", "space_group": "R-3m", "share_of_atoms": 0.63, "formation_energy_eV_per_atom": -0.719, "structure_is_from": "our own calculations"}, {"formula": "Nb2B3", "space_group": "Cmcm", "share_of_atoms": 0.37, "formation_energy_eV_per_atom": -0.819, "structure_is_from": "the Materials Project"}], "energy_above_that_mixture_meV_per_atom": 19}, "measured": ["Measured on NbB2 (P6/mmm): Sommerfeld coefficient 0.777 mJ/(K²·mol of atoms).", "Measured on NbB2 (AlB2 type, P6/mmm): band gap 0 eV (a metal, no gap).", "Measured on NbB2 (phase not stated): band gap 0 eV (metallic, no gap).", "Measured on NbB2 (P6/mmm): band gap 0 eV (a metal, no gap).", "Measured on NbB2 (P6/mmm): cohesive energy 480.3 kcal/mol (derived from the formation enthalpy).", "Measured on NbB2 (hexagonal, P6/mmm): cohesive energy 7.05 eV per atom (atomization energy from thermochemical data at 298 K).", "Measured on NbB2 (P6/mmm): cohesive energy 480.3 kcal/mol (derived from formation enthalpy at 298 K).", "Measured on NbB2 (hexagonal, P6/mmm): density 6.97 g/cm³.", "Measured on NbB2 (P6/mmm): formation enthalpy -59 kcal/mol (298 K).", "Measured on NbB2 (P6/mmm): formation enthalpy -60 kcal/mol (298 K).", "Measured on NbB2 (P6/mmm): formation enthalpy -247 kJ/mol, or -0.854 eV/atom (298 K, oxygen bomb calorimetry)."], "notes_on_the_results": {"notes": ["Another structure of this formula, one from the Materials Project in space group P6/mmm, lies 17 meV per atom below the crystal. That structure has a formation energy of −0.754 eV per atom and 9.2 Å³ per atom, and is listed with 3 atoms in its primitive cell. On its own mesh of k-points, that structure's gap is zero in r²SCAN. The Materials Project or the COD lists a sample in that space group.", "No lower state came from starting with parallel spins."]}, "run_times": {"relaxation_and_ground_state": ["The learned potential PET-MAD, first guess at the structure, which DFT may not use (6 atoms): 13 s on 4 vCPUs (AMD EPYC).", "r²SCAN single point, 5 runs (6 atoms): from 4 s (147 k-points, spin-polarised) to 9 s (1,728 k-points) on 4 vCPUs (AMD EPYC), summing to 30 s.", "r²SCAN relaxation (6 atoms, 800 k-points, 6 steps): 9 s on 4 vCPUs (AMD EPYC).", "r²SCAN relaxation (6 atoms, 1,728 k-points, 5 steps): 11 s on 16 vCPUs (AMD EPYC).", "r²SCAN single point with band energies (6 atoms, 800 k-points, bands at 346 k-points): 10 s on 4 vCPUs (AMD EPYC).", "Together these used 7.1 vCPU-minutes."]}}